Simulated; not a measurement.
{"formula": "RbNiCl3", "space_group": "P6_3/mmc", "property": "electric field gradients and quadrupole couplings", "method": {"name": "r²SCAN+U (U = 2.4 eV on Ni)", "program": "our DFT code", "known_error": "In our tests on 74 crystals, none a known magnet or with a U, 83 quadrupole couplings lay typically 10% from the measured ones, but small ones can be far off, and in four salts with nearly degenerate d orbitals Fe's Mössbauer splittings were mostly 1.6 to 3 times too large."}, "notes": ["The gradients are for atoms at rest. Vzz is the tensor's principal value of largest size. A coupling is the size of eQVzz/h, for the isotope's tabulated quadrupole moment Q (Stone, IAEA, INDC(NDS)-0833, 2021).", "The gradient at Ni is less sure than the known error says. In our repeats of gradients over 0.3 × 10²¹ V/m² that passed our other checks, our DFT code's and VASP's sizes differed by over a quarter at 17 of 48 sites of Ni and 12 of 44 of Ir, against 4% of all others.", "The gradients are those of the magnetic state, whose order, uneven filling of the orbitals or slight distortion can give a site a gradient or an asymmetry that the structure's symmetry forbids. Where it makes a site's atoms differ, the largest is given. An NQR line leaves out the hyperfine field of that order, which would split it.", "The remaining notes are on the crystal's structure and ground state.", "In our tests on five chlorides and bromides, the gap in r²SCAN with a U was up to 1.5 eV too narrow.", "r²SCAN+U can choose the wrong magnetic order, or give one to a crystal that really has none."], "values": {"sites": {"Rb": {"Vzz_1e21_V_per_m2": 1.98, "asymmetry": 0.0, "isotope": "87Rb", "quadrupole_coupling_size_MHz": 6.4, "highest_NQR_line_MHz": 3.2}, "Ni": {"Vzz_1e21_V_per_m2": 0.21, "asymmetry": 0.02, "isotope": "61Ni", "quadrupole_coupling_size_MHz": 0.838, "highest_NQR_line_MHz": 0.419}, "Cl": {"Vzz_1e21_V_per_m2": -8.21, "asymmetry": 0.4, "Vzz_axis": "at right angles to c", "isotope": "35Cl", "quadrupole_coupling_size_MHz": 16.2, "highest_NQR_line_MHz": 8.33}}}, "structure": {"cell": {"a": 6.997, "c": 5.928}, "sites": [["Rb", "2c", "1/3", "2/3", 0.25], ["Ni", "2a", 0, 0, 0], ["Cl", "6h", 0.8425, 0.685, 0.25]], "relaxed_in": "r²SCAN+U (U = 2.4 eV on Ni)", "starting_structure": "a measured one from the Crystallography Open Database"}, "ground_state": {"method": "r²SCAN+U", "program": "our DFT code", "energy_above_hull_meV_per_atom": 0, "magnetic_order": "antiferromagnetic"}, "notes_on_the_results": {"notes": ["By Löwdin's projections, Cl's p orbital along the axis of Vzz holds 1.96 electrons, and the two across it 1.84 each on average. These counts move charge from anions to cations, so they compare only between sites with like neighbours, and to about 0.03 electron. In our tests an imbalance of under 0.2 electron followed the gradient poorly."]}, "run_times": {"this_property": ["Our DFT code, r²SCAN+U single point with electric field gradients (20 atoms, 126 k-points, spin-polarised): 21 s on 16 vCPUs (AMD EPYC).", "Our DFT code, r²SCAN+U single point (20 atoms, 126 k-points, spin-polarised): 31 s on 16 vCPUs (AMD EPYC).", "Together these used 14 vCPU-minutes."]}}